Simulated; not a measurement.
{"series": "Ions by the loss of CO from M(CO)2(CNMe), in the gas", "what_changes": "the central atom, M", "about": "These values are gathered from the members' own records, and the series may have further members that aren't given here. A pair of members is compared in the methods that have both. The methods disagree on it if two put it in opposite orders, each by more than any stated margin, and it's otherwise too close to tell if one is within that margin. Signs are counted likewise. A percentage is null where the mean size is within the margin. Agreement between methods doesn't show that they're right.", "quantities": [{"quantity": "the threshold at 0 K of dissociative ionisation, in eV", "methods_and_checks": ["A threshold is the least energy that an electron has to bring for the parts at rest, with no barrier or resonance calculated, and a negative one means that the step gives out energy. Single points in PySCF, in a triple-zeta basis with diffuse functions (quadruple zeta for CCSD(T)), on ωB97X-D3(BJ) structures, with a shared spin–orbit shift and, unless the value is vertical, zero-point energy. A member may never have been made. Each ion has the lowest form that any start reached. Other isomers weren't searched for, and may lie lower. The check that follows covers only the members that are marked as within it. On 16 measured thresholds of dissociative ionisation (of halomethanes, three hydrides and three carbonyls), ωB97M-V is off by a mean of 0.25 eV (2.1%), which passes the limit of 3% that was set beforehand, as do its trends."], "members": [{"member": "e⁻ + Mo(CO)2(CNMe) → Mo(CO)(CNMe)⁺ + CO + 2 e⁻", "note": "ωB97M-V is 0.40 eV from CCSD(T) for this value, so the main value is unsure. CCSD(T) is unsure, since its triples move it by 1.11 eV for this value.", "ωB97M-V": 7.72, "PBE0-D3(BJ)": 8.47, "r²SCAN-D4": 8.78, "B2GP-PLYP-D3(BJ)": 8.64, "CCSD(T)": 8.13}, {"member": "e⁻ + Ru(CO)2(CNMe) → Ru(CO)(CNMe)⁺ + CO + 2 e⁻", "note": "ωB97M-V is 0.50 eV from CCSD(T) for this value, so the main value is unsure.", "ωB97M-V": 7.87, "PBE0-D3(BJ)": 8.31, "r²SCAN-D4": 8.56, "B2GP-PLYP-D3(BJ)": 8.69, "CCSD(T)": 8.37}, {"member": "e⁻ + Ni(CO)2(CNMe) → Ni(CO)(CNMe)⁺ + CO + 2 e⁻", "note": "ωB97M-V is 0.82 eV from CCSD(T) for this value, so the main value is unsure. CCSD(T) is unsure, since its triples move it by 1.41 eV for this value. Its own record has more doubts.", "ωB97M-V": 7.35, "PBE0-D3(BJ)": 7.78, "r²SCAN-D4": 8.81, "B2GP-PLYP-D3(BJ)": 9.57, "CCSD(T)": 8.17}, {"member": "e⁻ + Pt(CO)2(CNMe) → Pt(CO)(CNMe)⁺ + CO + 2 e⁻", "ωB97M-V": 8.44, "PBE0-D3(BJ)": 8.91, "r²SCAN-D4": 9.31, "B2GP-PLYP-D3(BJ)": 8.97, "CCSD(T)": 8.71}], "agreement": {"margin": 0.05, "all methods": {"on_each_member's_sign": {"agree": 4, "disagree": 0}, "on_each_pair's_order": {"agree": 2, "disagree": 4}}, "PBE0-D3(BJ) against ωB97M-V": {"on_each_member's_sign": {"agree": 4, "disagree": 0}, "on_each_pair's_order": {"agree": 5, "disagree": 1}, "mean_difference": 0.523, "mean_absolute_difference_as_percent_of_the_mean_size": 6.7, "mean_absolute_difference_in_changes_between_members_as_percent_of_their_mean_size": 28.9}, "r²SCAN-D4 against ωB97M-V": {"on_each_member's_sign": {"agree": 4, "disagree": 0}, "on_each_pair's_order": {"agree": 3, "disagree": 2, "too_close_to_tell": 1}, "mean_difference": 1.02, "mean_absolute_difference_as_percent_of_the_mean_size": 13.0, "mean_absolute_difference_in_changes_between_members_as_percent_of_their_mean_size": 73.1}, "B2GP-PLYP-D3(BJ) against ωB97M-V": {"on_each_member's_sign": {"agree": 4, "disagree": 0}, "on_each_pair's_order": {"agree": 2, "disagree": 3, "too_close_to_tell": 1}, "mean_difference": 1.12, "mean_absolute_difference_as_percent_of_the_mean_size": 14.3, "mean_absolute_difference_in_changes_between_members_as_percent_of_their_mean_size": 151.2}, "CCSD(T) against ωB97M-V": {"on_each_member's_sign": {"agree": 4, "disagree": 0}, "on_each_pair's_order": {"agree": 5, "disagree": 0, "too_close_to_tell": 1}, "mean_difference": 0.5, "mean_absolute_difference_as_percent_of_the_mean_size": 6.4, "mean_absolute_difference_in_changes_between_members_as_percent_of_their_mean_size": 50.9}}}, {"quantity": "the threshold at 0 K of dissociative attachment, with the electron on what remains, in eV", "methods_and_checks": ["A threshold is the least energy that an electron has to bring for the parts at rest, with no barrier or resonance calculated, and a negative one means that the step gives out energy. Single points in PySCF, in a triple-zeta basis with diffuse functions (quadruple zeta for CCSD(T)), on ωB97X-D3(BJ) structures, with a shared spin–orbit shift and, unless the value is vertical, zero-point energy. A member may never have been made. Each ion has the lowest form that any start reached. Other isomers weren't searched for, and may lie lower. Thresholds of attachment aren't checked against measurements."], "members": [{"member": "e⁻ + Mo(CO)2(CNMe) → Mo(CO)(CNMe)⁻ + CO", "note": "In the reference determinant of B2GP-PLYP-D3(BJ), Mo(CO)(CNMe)⁻ is a mixture of spins (⟨S²⟩ is 1.09, against 0.75 for a pure doublet), which makes B2GP-PLYP-D3(BJ) less sure.", "ωB97M-V": 1.43, "PBE0-D3(BJ)": 1.58, "r²SCAN-D4": 1.51, "B2GP-PLYP-D3(BJ)": 1.67, "CCSD(T)": 1.19}, {"member": "e⁻ + Ru(CO)2(CNMe) → Ru(CO)(CNMe)⁻ + CO", "ωB97M-V": 1.02, "PBE0-D3(BJ)": 1.03, "r²SCAN-D4": 0.89, "B2GP-PLYP-D3(BJ)": 0.79, "CCSD(T)": 0.77}, {"member": "e⁻ + Ni(CO)2(CNMe) → Ni(CO)(CNMe)⁻ + CO", "note": "The double hybrid lies 0.83 eV outside the other functionals' range for this value. Either side may be wrong, as where one determinant describes a species badly. In the reference determinant of CCSD(T), Ni(CO)(CNMe)⁻ is a mixture of spins (⟨S²⟩ is 1.22, against 0.75 for a pure doublet), which makes CCSD(T) and B2GP-PLYP-D3(BJ) less sure.", "ωB97M-V": 0.95, "PBE0-D3(BJ)": 0.96, "r²SCAN-D4": 1.12, "B2GP-PLYP-D3(BJ)": 1.95, "CCSD(T)": 1.22}, {"member": "e⁻ + Pt(CO)2(CNMe) → Pt(CO)(CNMe)⁻ + CO", "ωB97M-V": 0.3, "PBE0-D3(BJ)": 0.29, "r²SCAN-D4": 0.26, "B2GP-PLYP-D3(BJ)": 0.33, "CCSD(T)": 0.11}], "agreement": {"margin": 0.05, "all methods": {"on_each_member's_sign": {"agree": 4, "disagree": 0}, "on_each_pair's_order": {"agree": 4, "disagree": 2}}, "PBE0-D3(BJ) against ωB97M-V": {"on_each_member's_sign": {"agree": 4, "disagree": 0}, "on_each_pair's_order": {"agree": 6, "disagree": 0}, "mean_difference": 0.04, "mean_absolute_difference_as_percent_of_the_mean_size": 4.9, "mean_absolute_difference_in_changes_between_members_as_percent_of_their_mean_size": 13.9}, "r²SCAN-D4 against ωB97M-V": {"on_each_member's_sign": {"agree": 4, "disagree": 0}, "on_each_pair's_order": {"agree": 5, "disagree": 1}, "mean_difference": 0.02, "mean_absolute_difference_as_percent_of_the_mean_size": 11.4, "mean_absolute_difference_in_changes_between_members_as_percent_of_their_mean_size": 29.5}, "B2GP-PLYP-D3(BJ) against ωB97M-V": {"on_each_member's_sign": {"agree": 4, "disagree": 0}, "on_each_pair's_order": {"agree": 4, "disagree": 2}, "mean_difference": 0.26, "mean_absolute_difference_as_percent_of_the_mean_size": 40.5, "mean_absolute_difference_in_changes_between_members_as_percent_of_their_mean_size": 112.7}, "CCSD(T) against ωB97M-V": {"on_each_member's_sign": {"agree": 4, "disagree": 0}, "on_each_pair's_order": {"agree": 4, "disagree": 1, "too_close_to_tell": 1}, "mean_difference": -0.102, "mean_absolute_difference_as_percent_of_the_mean_size": 25.7, "mean_absolute_difference_in_changes_between_members_as_percent_of_their_mean_size": 46.5}}}]}